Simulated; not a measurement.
{"formula": "InAs", "space_group": "F-43m", "property": "point defect", "of": {"defect": "Ca on In's site"}, "method": {"name": "HSE06 supercell at one k-point, with the atoms relaxed from where r²SCAN+rVV10 left them after a search in PBEsol, and corrected for its size, with r²SCAN+rVV10's changes of energy in a larger supercell of 128 atoms", "program": "VASP 6.6.1, with our DFT code for the band gap and the permittivities, and pydefect 0.10.1 for the correction", "known_error": "Only two deep acceptors' levels were checked, which were 0.06 and 0.13 eV deeper than measured; those tests had no larger supercell and no relaxation in the hybrid. This method failed a later check on impurities in Ge, which was that check's only host with a gap under 1 eV. It missed 9 of 19 measured levels, and we allowed at most a fifth. With each missed one put at a band edge, it was off by 31% of the gap on average, and a guess of mid-gap by 24%. That leaves out 11 more, which it hadn't settled or hadn't been run for."}, "notes": ["Only the nearest neighbours are listed, so longer bonds may be left out."], "caution": "Some of these results are doubtful; see the notes after them.", "values": {"host_band_gap_eV": 0.43}, "structure": {"cell": {"a": 6.082}, "sites": [["In", "4a", 0, 0, 0], ["As", "4c", 0.25, 0.25, 0.25]], "relaxed_in": "r²SCAN+rVV10", "starting_structure": "a measured one from the Crystallography Open Database"}, "ground_state": {"method": "r²SCAN+rVV10", "program": "our DFT code", "energy_above_hull_meV_per_atom": 0, "magnetic_order": "none"}, "notes_on_the_results": {"notes": ["Charges from +1 to −1 were calculated, in a supercell of 54 atoms whose images lie 12.9 Å apart. There, at one mean-value k-point, away from Γ, VASP relaxed ten defect structures with PBEsol, and then, with r²SCAN+rVV10, the best at each charge that the defect held. A relaxation stops, often at its first step in the second functional, once it is predicted to gain under 4 meV more in the first or 8 meV in the second, and that gain is counted. One that runs out of steps may have up to 50 meV left. The size correction (after Kumagai and Oba) uses a static permittivity of 14.9, from our DFT code's perturbation theory with r²SCAN. That functional gives this crystal a direct gap of only 0.15 eV, so the permittivity is a rough one, from a coarse k-mesh that avoids the points of high symmetry.", "VASP then relaxed the perfect cell and three of the defect's structures in HSE06, on the same lattice but without dispersion forces. The perfect cell's atoms hardly moved. The valence-band top is the perfect cell's highest level, moved by r²SCAN's step from its k-point to the true top, and the gap of 0.4 eV is HSE06's by our DFT code.", "A carrier is widely spread in the hybrid. In so small a cell its exchange with itself and the size correction then make its level too deep, so that isn't settled. In our tests such acceptors came out 0.15 to 0.35 eV deeper than measured.", "With r²SCAN+rVV10, VASP also relaxed the states that are stable or nearly so in a larger supercell, of 128 atoms whose images lie 17.2 Å apart, and corrected them likewise. That changed their energies by −0.02 eV at 0 and −0.06 eV at −1. HSE06 wasn't run in that cell, and its energies at those charges are given the same changes. A still larger cell might move a level by up to as much again, either way.", "As the Fermi level rises through the gap, the defect's charge goes from 0 to −1. (0/−1) isn't settled, and came out 0.15 eV above the valence-band top and 0.28 eV below the conduction-band bottom. No positive state was found to be stable in the gap.", "Counting from the valence-band top, the study from r²SCAN+rVV10's energies, in the same gap, has (0/−1) at 0.05 eV.", "At a charge of −1, it has 4 As at 2.74 to 2.79 Å, where In had 4 As at 2.63 Å. At a charge of 0, with one unpaired electron and 59% of the atoms' spin on three As, it has 4 As at 2.78 to 2.84 Å, where In had 4 As at 2.63 Å, and lies 0.6 Å off the site.", "The defect's own relaxation in HSE06 gained 0.02 eV at 0 and 0.00 eV at −1. At a charge of 0 a carrier has a wide orbital, which in so small a cell gains up to 0.09 eV too much by exchange with itself, so it may be bound that much less.", "The functionals r²SCAN+rVV10, HSE06 and DD-RSH-CAM agree that this defect can turn negative (an acceptor level), and that it is stable at a charge of 0 and −1. A level counts here however deep it is, and needn't dope the crystal. No level has a value in two of them. These results aren't independent: each hybrid starts from r²SCAN+rVV10's structures and spins and tries no other charge, and r²SCAN+rVV10 takes HSE06's band edges.", "Across a series of dopants on In's site in this crystal, r²SCAN+rVV10 and HSE06 only partly agree on the trend of the levels that both give as values. Among 14 dopants, 27 pairs of those levels have the same charges and lie at least 5% of the gap apart in some functional, and both put 20 of these pairs in the same order. That leaves out any level that one of them doesn't settle, on which they may agree less. On whether a dopant can turn positive, negative, both or neither anywhere in the gap, they agree for 20 of the 21 whose stable charges both give. DD-RSH-CAM has too few of those levels to be compared.", "The remaining notes are on the crystal's structure and ground state.", "In r²SCAN+rVV10, a gap as narrow as this crystal's is often half the real one, or less."]}, "run_times": {"this_property": ["Our DFT code, r²SCAN single point, 2 runs (2 atoms): 2 s (6×6×6 k-mesh) and 6 s (9×9×9 k-mesh) on 4 vCPUs (AMD EPYC 9R45).", "Our DFT code, r²SCAN single point with band energies, 4 runs (2 atoms, 7×7×7 k-mesh): from 3 s (bands at 2 k-points) to 5 s (bands at 4 k-points) on 4 vCPUs, summing to 16 s.", "Our DFT code, HSE06 single point with band energies, 2 runs (2 atoms, 7×7×7 k-mesh): 5 s (bands at 1 k-point) and 17 s (bands at 2 k-points) on 16 vCPUs (AMD EPYC).", "Our DFT code, r²SCAN DFPT permittivity and Born charges with their ground state (2 atoms, 5×5×5 k-mesh): 16 s on 4 vCPUs (Intel Xeon Platinum 8488C).", "Our DFT code, r²SCAN DFPT Γ-point phonons with their ground state (2 atoms, 5×5×5 k-mesh): 31 s on 4 vCPUs (Intel Xeon Platinum 8259CL).", "pydefect, finite-size charge corrections, 19 runs: 2 to 3 s each on 4 vCPUs, summing to 46 s.", "Its runs, timed or not, include those on the perfect crystal, and the semilocal search for the defect's structures."]}}